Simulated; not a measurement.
{"formula": "GdNi2Sn2", "space_group": "P4/nmm", "property": "relaxed structure and formation energy", "method": {"name": "r²SCAN", "program": "dft", "known_error": "On alloys and other crystals with few anions or none in our tests, it missed measured formation enthalpies by 0.05 eV per atom and volumes by 1.5% on average. Its competing phases and elements may have used one too. Put on one zero, their energies agreed within 0.13 meV per atom in nine of ten, but about one magnetic run in fifty ended in another state."}, "notes": ["A learned potential took the relaxation's first steps, and DFT finished it. No distortion of lower symmetry was looked for, except any that an order of spins or orbitals brings, so the crystal may be unstable against one.", "The values with spin–orbit coupling rest on a further run, with no atom moved and the spins started along c. All the others leave it out.", "The hull is built from a list of measured and predicted phases of these elements, in the same method. Most of those were relaxed by a learned potential and then loosely by DFT, which in a few left the potential's cell as it was.", "In our tests the cohesive energies of 22 transition metals missed by 0.4 eV per atom on average, and a compound carries its elements' errors in proportion.", "The states at the Fermi level are averaged over about 0.1 eV.", "A label such as Ni1 counts that element's sites, in the structure's order.", "r²SCAN puts grey tin, the reference for Sn, about 0.1 eV per atom too far below white tin, the metal (against the real difference in Mehl et al., arXiv:2010.07168). So a metal's formation energy can be about 0.1 eV too high for each Sn atom, as our fit to measured intermetallics also finds, with a wide scatter. That changes its energy above the hull only where elemental Sn is a competing phase.", "r²SCAN can choose the wrong magnetic order in a metal."], "values": {"formation_energy_eV_per_atom": -0.496, "energy_above_hull_meV_per_atom": 0, "cohesive_energy_eV_per_atom": 4.47, "band_gap_eV": 0.0, "states_at_fermi_level_per_eV_per_atom": 0.47, "unenhanced_sommerfeld_coefficient_mJ_per_K2_per_mol_of_atoms": 1.1, "density_g_per_cm3": 8.83, "volume_Å3_per_atom": 19.26, "magnetic_order": "antiferromagnetic", "kind_of_order_is_decided_in_this_method": true, "net_moment_μB_per_formula_unit": 0.0, "formation_energy_with_spin_orbit_eV_per_atom": -0.496, "band_gap_with_spin_orbit_eV": 0.0, "states_at_fermi_level_with_spin_orbit_per_eV_per_atom": 0.47, "dimensions_of_bonding": 3, "is_polar": false, "nearest_neighbours_Å": {"Ni–Sn": 2.48, "Gd–Ni": 3.24}, "neighbours": {"Gd": "8 Ni (4 at 3.24 and 4 at 3.37 Å) and 8 Sn (4 at 3.29 and 4 at 3.44 Å) [1 more Sn at 3.67 Å]", "Ni1": "4 Sn at 2.53 Å, 4 Ni at 3.09 Å and 4 Gd at 3.24 Å", "Ni2": "5 Sn (1 at 2.48 and 4 at 2.54 Å) and 4 Gd at 3.37 Å", "Sn1": "4 Ni at 2.54 Å, 4 Sn at 3.09 Å and 4 Gd at 3.44 Å [distorted cuboctahedron]", "Sn2": "5 Ni (1 at 2.48 and 4 at 2.53 Å) and 4 Gd at 3.29 Å [1 more Gd at 3.67 Å]"}, "lowest_mixture_of_other_formulas": [{"formula": "GdNiSn", "space_group": "Pnma", "share_of_atoms": 0.45, "formation_energy_eV_per_atom": -0.653}, {"formula": "Ni6Sn5", "space_group": "C2/c", "share_of_atoms": 0.412, "formation_energy_eV_per_atom": -0.226, "structure_is_from": "our own calculations"}, {"formula": "Gd4Ni2Sn5", "space_group": "C2/m", "share_of_atoms": 0.138, "formation_energy_eV_per_atom": -0.699, "structure_is_by_analogy": true}], "energy_above_that_mixture_meV_per_atom": -13}, "structure": {"origin_choice": 2, "cell": {"a": 4.365, "c": 10.104}, "sites": [["Gd", "2c", 0.25, 0.25, 0.2373], ["Ni", "2a", 0.75, 0.25, 0], ["Ni", "2c", 0.25, 0.25, 0.629], ["Sn", "2b", 0.75, 0.25, 0.5], ["Sn", "2c", 0.25, 0.25, 0.8741]], "relaxed_in": "r²SCAN", "before_relaxation": {"source": "a calculated one from the Open Quantum Materials Database", "space_group": "P4/nmm", "origin_choice": 2, "cell": {"a": 4.4, "c": 10.096}, "sites": [["Gd", "2c", 0.25, 0.25, 0.2383], ["Ni", "2a", 0.75, 0.25, 0], ["Ni", "2c", 0.25, 0.25, 0.6286], ["Sn", "2b", 0.75, 0.25, 0.5], ["Sn", "2c", 0.25, 0.25, 0.8735]]}}, "notes_on_the_results": {"notes": ["The formation energy is relative to ferromagnetic hcp Gd, ferromagnetic fcc Ni and grey Sn.", "Learned potentials relaxed some other structures of this formula and put them higher, and DFT didn't calculate them. The nearest is in space group I4/mmm, and is estimated to lie about 70 meV per atom higher.", "The relaxed crystal is itself among the listed phases, one built by analogy."]}, "run_times": {"relaxation_and_ground_state": ["r²SCAN single point, 3 runs (10 atoms, spin-polarised): from 15 s (75 k-points) to 35 s (256 k-points, light settings) on 4 vCPUs (AMD EPYC), summing to 80 s.", "r²SCAN single point, 7 runs (spin-polarised): from 15 s (20 atoms, 128 k-points, light settings) to 52 s (20 atoms, 256 k-points) on 16 vCPUs (AMD EPYC), summing to 2.9 min.", "r²SCAN relaxation (10 atoms, 196 k-points, spin-polarised, 5 steps): 20 s on 16 vCPUs (AMD EPYC).", "r²SCAN single point with band energies (20 atoms, 256 k-points, bands at 123 k-points, spin-polarised): 98 s on 16 vCPUs (AMD EPYC).", "r²SCAN single point with density of states (20 atoms, 75 k-points, 600-point k-mesh for the density of states, spin-polarised): 47 s on 16 vCPUs (AMD EPYC).", "r²SCAN+SOC single point with density of states (20 atoms, 75 k-points, 600-point k-mesh for the density of states): 21 min on 16 vCPUs (AMD EPYC).", "Together these used 7.1 vCPU-hours."]}}